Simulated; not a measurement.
{"material": "amorphous B₀.₉Si₀.₁O₀.₃₄N₀.₈ on 4H-SiC", "family": "amorphous insulators on GaN and silicon carbide", "design": {"channel": "4H-SiC", "host": "B", "guest": "Si", "share": 0.1, "nitrogen": 0.7}, "what": "one cell of amorphous B₀.₉Si₀.₁O₀.₃₄N₀.₈", "formula": "B61N55O23Si7", "method": "Quenched from the melt with the learned potential PET-MAD, which also gave the vibrations, and relaxed with its cell in r²SCAN (our DFT code). The gap with vibrations is from one snapshot, so its difference from the gap at rest is noisy. A gap is at Γ. It passes over one filled level for every 20 anions, and up to as many empty ones that are spread over fewer than ten atoms. The optical permittivity is from r²SCAN in VASP.", "check_against_measurements": {"summary": "Barriers for holes were compared with 18 photoemission values from three groups, mostly of simple oxides on GaN. A change of insulator within one group's values was 0.63 eV off, against 1.03 eV for predicting no change, but among the metal oxides alone it was hardly better than predicting no change. Barriers for electrons failed the same check (1.6 eV off, no better than no change), and oxynitrides, the interface's own dipole and the other properties are unchecked.", "properties": {"barrier for holes": {"bar": "missed, with an error in a change of 0.63 eV, where 0.5 was allowed and predicting no change gives 1.03", "least_change_taken_as_resolved": "0.65 eV"}}, "failed": {"barrier for electrons": "an error in a change of 1.63 eV, against a bar of 0.50 and 1.60 for predicting no change"}}, "known_limit": "Against 12 measured cases on GaN and SiC, ten of this method's conduction edges were within about 0.8 eV, as often high as low. MgO's was about 3 eV too low, and that of an oxide of Al and Ti 1.5 eV too high. So a change in the barrier for electrons between insulators was no better than predicting none.", "caveats": ["By our own rule, a cell is partly crystallised if its cations' strongest Bragg peak is over half a perfect crystal's. Glassy ones have 0.15 to 0.4 of it, and some lie between.", "The hybrid's gaps of these glasses can miss those of real films by about 2 eV either way. Silica's is 9.9 eV against a measured 8.9 (Afanas'ev and Stesmans, 2000), and MgO's barriers on GaN are 2.3 eV for holes and 0.1 for electrons, against a measured 1.2 and 2.8 (Supardan and colleagues, 2019)."], "quench_ps": 14.1, "partly_crystallised": false, "density_g_cm3": 1.83, "optical_permittivity_zz": 2.846, "gap_ev": {"r2scan": 3.958, "hse06": 4.81, "dielectric_dependent_pbe0": 6.491, "dielectric_dependent_pbe0_with_vibrations": 6.543}, "cations": {"B": {"anions_around": 2.82, "median_bond_angstrom": 1.428}, "Si": {"anions_around": 4.0, "median_bond_angstrom": 1.707}}, "largest_force_left_ev_angstrom": 0.028, "structure_from_learned_potential": {"lattice_angstrom": [[12.14, 0.0, 0.0], [0.0, 12.14, 0.0], [0.0, 0.0, 12.14]], "sites_fractional": [["B", 0.8068, 0.6844, 0.6025], ["B", 0.8672, 0.485, 0.8853], ["N", 0.5556, 0.9097, 0.4223], ["O", 0.9189, 0.0915, 0.9305], ["O", 0.4321, 0.4447, 0.9368], ["N", 0.9766, 0.9376, 0.5101], ["N", 0.1334, 0.1288, 0.2049], ["N", 0.2489, 0.4681, 0.7712], ["B", 0.083, 0.0051, 0.4856], ["N", 0.7417, 0.695, 0.5039], ["O", 0.3014, 0.9462, 0.6929], ["B", 0.9391, 0.5533, 0.699], ["N", 0.4753, 0.4867, 0.3772], ["Si", 0.6274, 0.0858, 0.0503], ["O", 0.0777, 0.7322, 0.955], ["N", 0.1042, 0.4038, 0.3185], ["N", 0.175, 0.5797, 0.5497], ["B", 0.5647, 0.4701, 0.61], ["B", 0.5082, 0.2233, 0.8902], ["B", 0.3802, 0.7039, 0.591], ["Si", 0.9246, 0.8727, 0.1295], ["O", 0.6243, 0.3715, 0.6065], ["B", 0.3728, 0.8578, 0.7051], ["O", 0.4233, 0.9211, 0.011], ["B", 0.3129, 0.9029, 0.9928], ["N", 0.701, 0.6424, 0.1575], ["N", 0.8723, 0.5647, 0.798], ["N", 0.4688, 0.4629, 0.6925], ["B", 0.7515, 0.7834, 0.4292], ["B", 0.7763, 0.2178, 0.1399], ["B", 0.0636, 0.2041, 0.1867], ["B", 0.4797, 0.5617, 0.4735], ["B", 0.4798, 0.363, 0.7431], ["N", 0.3097, 0.4107, 0.0923], ["B", 0.1205, 0.8074, 0.0278], ["B", 0.8877, 0.5226, 0.5107], ["O", 0.5428, 0.5197, 0.192], ["N", 0.5828, 0.5587, 0.5381], ["O", 0.3444, 0.9867, 0.5078], ["O", 0.4132, 0.2519, 0.1477], ["Si", 0.7714, 0.1593, 0.3799], ["B", 0.6892, 0.5788, 0.466], ["N", 0.9346, 0.9321, 0.2528], ["N", 0.7351, 0.2837, 0.4491], ["B", 0.5596, 0.5258, 0.3039], ["O", 0.3935, 0.8207, 0.8078], ["B", 0.4555, 0.7394, 0.8572], ["B", 0.8009, 0.3815, 0.4194], ["B", 0.844, 0.0577, 0.0096], ["B", 0.9037, 0.2865, 0.2629], ["N", 0.7681, 0.4798, 0.9537], ["B", 0.18, 0.0492, 0.2749], ["N", 0.7858, 0.4893, 0.4654], ["O", 0.9488, 0.4119, 0.9072], ["B", 0.0907, 0.0555, 0.6843], ["B", 0.2761, 0.5549, 0.4944], ["N", 0.4373, 0.8449, 0.2506], ["B", 0.7715, 0.7182, 0.0961], ["B", 0.847, 0.8336, 0.7499], ["B", 0.4821, 0.5475, 0.94], ["O", 0.1141, 0.6648, 0.7755], ["B", 0.2246, 0.4945, 0.1105], ["N", 0.9025, 0.3622, 0.3525], ["B", 0.0747, 0.3876, 0.2036], ["B", 0.5973, 0.1001, 0.613], ["N", 0.7543, 0.327, 0.1083], ["N", 0.1535, 0.0328, 0.5824], ["N", 0.759, 0.1299, 0.0569], ["B", 0.0765, 0.5173, 0.5605], ["N", 0.528, 0.1751, 0.9872], ["N", 0.9956, 0.2959, 0.1821], ["N", 0.1013, 0.0144, 0.3699], ["O", 0.1192, 0.4503, 0.1237], ["B", 0.1288, 0.4514, 0.7432], ["B", 0.0047, 0.4165, 0.3847], ["B", 0.609, 0.5744, 0.1197], ["B", 0.3436, 0.3926, 0.9817], ["O", 0.661, 0.1845, 0.6054], ["N", 0.4262, 0.8123, 0.6042], ["B", 0.2188, 0.4036, 0.3467], ["B", 0.2679, 0.9899, 0.5911], ["O", 0.8634, 0.0861, 0.4479], ["Si", 0.9652, 0.0292, 0.8178], ["N", 0.2467, 0.812, 0.04], ["Si", 0.4686, 0.9301, 0.5362], ["B", 0.7316, 0.8939, 0.0171], ["B", 0.6803, 0.5568, 0.9339], ["B", 0.7018, 0.663, 0.276], ["O", 0.6669, 0.0728, 0.3834], ["O", 0.1681, 0.8411, 0.823], ["Si", 0.3586, 0.556, 0.7517], ["N", 0.3102, 0.6698, 0.6835], ["N", 0.8373, 0.9428, 0.0417], ["B", 0.0301, 0.8479, 0.556], ["B", 0.5273, 0.8885, 0.9806], ["B", 0.0142, 0.9715, 0.3093], ["B", 0.8669, 0.9732, 0.4686], ["N", 0.9962, 0.4821, 0.4808], ["N", 0.1084, 0.0266, 0.7984], ["N", 0.6492, 0.5878, 0.3475], ["B", 0.9898, 0.3473, 0.8223], ["N", 0.2736, 0.9884, 0.2545], ["B", 0.2635, 0.7059, 0.0773], ["Si", 0.1713, 0.6798, 0.6519], ["N", 0.109, 0.3521, 0.806], ["O", 0.8724, 0.7484, 0.1366], ["B", 0.7881, 0.6492, 0.7908], ["N", 0.3156, 0.3598, 0.287], ["B", 0.7615, 0.3986, 0.033], ["N", 0.5388, 0.0128, 0.6206], ["N", 0.4336, 0.6213, 0.859], ["N", 0.8947, 0.916, 0.7944], ["B", 0.4886, 0.1879, 0.1044], ["B", 0.2205, 0.371, 0.8392], ["N", 0.1046, 0.7845, 0.5942], ["N", 0.7287, 0.7767, 0.002], ["N", 0.6262, 0.9532, 0.0072], ["N", 0.3809, 0.6196, 0.505], ["O", 0.2578, 0.9782, 0.9286], ["B", 0.3451, 0.3382, 0.1754], ["N", 0.8204, 0.1999, 0.2525], ["B", 0.6686, 0.9657, 0.4198], ["N", 0.9759, 0.1021, 0.6879], ["O", 0.283, 0.3215, 0.9173], ["B", 0.649, 0.735, 0.9258], ["B", 0.5024, 0.8738, 0.3309], ["N", 0.2491, 0.6062, 0.105], ["N", 0.9149, 0.3014, 0.7456], ["N", 0.5441, 0.7864, 0.9207], ["B", 0.946, 0.2074, 0.7056], ["N", 0.4935, 0.2683, 0.7936], ["N", 0.7983, 0.7412, 0.7103], ["N", 0.8861, 0.599, 0.6024], ["O", 0.0547, 0.8716, 0.0872], ["O", 0.7403, 0.7622, 0.3172], ["O", 0.5562, 0.1173, 0.1626], ["N", 0.6912, 0.6428, 0.8564], ["B", 0.3737, 0.4315, 0.3636], ["N", 0.044, 0.5024, 0.6768], ["B", 0.1842, 0.9497, 0.8481], ["B", 0.1189, 0.7455, 0.8508], ["B", 0.3518, 0.9188, 0.2517], ["N", 0.7666, 0.9067, 0.4534], ["B", 0.6726, 0.287, 0.5506], ["N", 0.5826, 0.5625, 0.0035], ["N", 0.2804, 0.4563, 0.4341]]}, "structure_after_r2scan": {"lattice_angstrom": [[11.652, 0.101, 0.056], [0.101, 12.266, 0.117], [0.056, 0.117, 12.665]], "sites_fractional": [["B", 0.8046, 0.6706, 0.6042], ["B", 0.866, 0.4737, 0.8894], ["N", 0.5507, 0.9023, 0.4121], ["O", 0.9058, 0.0834, 0.9144], ["O", 0.4332, 0.4592, 0.9451], ["N", 0.9775, 0.934, 0.5013], ["N", 0.1369, 0.1443, 0.2155], ["N", 0.2554, 0.4689, 0.7835], ["B", 0.0829, 0.0053, 0.4797], ["N", 0.7499, 0.6914, 0.5032], ["O", 0.3016, 0.946, 0.6827], ["B", 0.9333, 0.5331, 0.7039], ["N", 0.477, 0.4929, 0.3807], ["Si", 0.6301, 0.0879, 0.0501], ["O", 0.0718, 0.742, 0.9431], ["N", 0.0991, 0.4138, 0.3216], ["N", 0.1689, 0.5737, 0.5584], ["B", 0.5688, 0.4722, 0.6097], ["B", 0.5179, 0.2369, 0.9026], ["B", 0.3793, 0.6986, 0.5904], ["Si", 0.9326, 0.8743, 0.1327], ["O", 0.625, 0.37, 0.6047], ["B", 0.3753, 0.8556, 0.6937], ["O", 0.4219, 0.9369, 0.9923], ["B", 0.3114, 0.9065, 0.9738], ["N", 0.701, 0.6504, 0.1663], ["N", 0.8694, 0.5501, 0.8017], ["N", 0.4808, 0.4705, 0.7003], ["B", 0.755, 0.781, 0.4305], ["B", 0.7761, 0.2165, 0.1428], ["B", 0.0641, 0.2192, 0.1947], ["B", 0.4788, 0.5626, 0.4744], ["B", 0.4992, 0.3733, 0.7527], ["N", 0.314, 0.4164, 0.0998], ["B", 0.1234, 0.8062, 0.0159], ["B", 0.8835, 0.5036, 0.5215], ["O", 0.5401, 0.529, 0.2], ["N", 0.5833, 0.5587, 0.5368], ["O", 0.3379, 0.9807, 0.5009], ["O", 0.4238, 0.2605, 0.1639], ["Si", 0.7648, 0.1582, 0.377], ["B", 0.6919, 0.5765, 0.4645], ["N", 0.9447, 0.9366, 0.2472], ["N", 0.7247, 0.2794, 0.447], ["B", 0.5612, 0.532, 0.3072], ["O", 0.4048, 0.8239, 0.7921], ["B", 0.4628, 0.7471, 0.8516], ["B", 0.7939, 0.3765, 0.4216], ["B", 0.848, 0.0562, 0.007], ["B", 0.8989, 0.2921, 0.2683], ["N", 0.7697, 0.4803, 0.9642], ["B", 0.1858, 0.0589, 0.2765], ["N", 0.7816, 0.4814, 0.4677], ["O", 0.9446, 0.3931, 0.9073], ["B", 0.0751, 0.0453, 0.6736], ["B", 0.2706, 0.5532, 0.498], ["N", 0.4471, 0.849, 0.2348], ["B", 0.7733, 0.7244, 0.1055], ["B", 0.828, 0.8261, 0.7425], ["B", 0.4832, 0.561, 0.9477], ["O", 0.1034, 0.6616, 0.7733], ["B", 0.2278, 0.5034, 0.1148], ["N", 0.8984, 0.3592, 0.3584], ["B", 0.0709, 0.4009, 0.2116], ["B", 0.5921, 0.092, 0.5986], ["N", 0.7436, 0.3222, 0.1081], ["N", 0.1459, 0.0317, 0.5772], ["N", 0.7675, 0.1288, 0.0634], ["B", 0.075, 0.5027, 0.5705], ["N", 0.5287, 0.1864, 0.9969], ["N", 0.9918, 0.3103, 0.1883], ["N", 0.1069, 0.0175, 0.3694], ["O", 0.1181, 0.4671, 0.1376], ["B", 0.135, 0.4436, 0.7496], ["B", 0.002, 0.4125, 0.3929], ["B", 0.6067, 0.5848, 0.1289], ["B", 0.3488, 0.4012, 0.9929], ["O", 0.644, 0.1836, 0.6], ["N", 0.4238, 0.8062, 0.5963], ["B", 0.217, 0.4129, 0.3489], ["B", 0.2633, 0.9875, 0.5851], ["O", 0.8609, 0.0834, 0.4416], ["Si", 0.9452, 0.0197, 0.805], ["N", 0.2543, 0.8115, 0.0197], ["Si", 0.4654, 0.9207, 0.5247], ["B", 0.7383, 0.8963, 0.0169], ["B", 0.6861, 0.5659, 0.9495], ["B", 0.7057, 0.6665, 0.2809], ["O", 0.6589, 0.07, 0.379], ["O", 0.1747, 0.8314, 0.8085], ["Si", 0.3657, 0.5592, 0.7593], ["N", 0.3121, 0.6657, 0.6845], ["N", 0.8467, 0.9429, 0.0426], ["B", 0.0299, 0.8443, 0.55], ["B", 0.53, 0.899, 0.9694], ["B", 0.0212, 0.9727, 0.3084], ["B", 0.8648, 0.9713, 0.4635], ["N", 0.9964, 0.4598, 0.4951], ["N", 0.0932, 0.01, 0.781], ["N", 0.6537, 0.59, 0.3496], ["B", 0.9944, 0.3354, 0.8249], ["N", 0.2808, 0.9977, 0.2473], ["B", 0.2751, 0.7089, 0.0626], ["Si", 0.1668, 0.6732, 0.6547], ["N", 0.1184, 0.3448, 0.8118], ["O", 0.8766, 0.7538, 0.1456], ["B", 0.79, 0.6419, 0.7962], ["N", 0.3172, 0.3728, 0.2894], ["B", 0.7567, 0.3968, 0.0385], ["N", 0.5431, 0.9995, 0.6017], ["N", 0.44, 0.6299, 0.8605], ["N", 0.8636, 0.912, 0.7873], ["B", 0.4913, 0.1929, 0.1117], ["B", 0.2282, 0.3729, 0.8516], ["N", 0.1031, 0.7805, 0.5944], ["N", 0.73, 0.7803, 0.0131], ["N", 0.6315, 0.9605, 0.9989], ["N", 0.3761, 0.6185, 0.5069], ["O", 0.2461, 0.9748, 0.91], ["B", 0.3504, 0.3477, 0.183], ["N", 0.8159, 0.2051, 0.2547], ["B", 0.6639, 0.9627, 0.4135], ["N", 0.9544, 0.0937, 0.6803], ["O", 0.2886, 0.3289, 0.9335], ["B", 0.6539, 0.7409, 0.9351], ["B", 0.5036, 0.8718, 0.32], ["N", 0.2548, 0.6122, 0.0949], ["N", 0.9222, 0.2929, 0.7477], ["N", 0.5478, 0.7962, 0.9172], ["B", 0.9386, 0.2004, 0.7034], ["N", 0.5134, 0.2834, 0.8091], ["N", 0.7959, 0.7259, 0.7084], ["N", 0.8743, 0.5745, 0.6112], ["O", 0.0649, 0.8625, 0.0875], ["O", 0.745, 0.7623, 0.3226], ["O", 0.556, 0.1111, 0.1601], ["N", 0.7012, 0.6494, 0.8729], ["B", 0.3738, 0.4389, 0.3662], ["N", 0.0448, 0.4868, 0.6829], ["B", 0.1783, 0.94, 0.8303], ["B", 0.1152, 0.7439, 0.8417], ["B", 0.3592, 0.9252, 0.237], ["N", 0.7648, 0.9042, 0.4493], ["B", 0.6635, 0.2836, 0.5463], ["N", 0.5829, 0.5781, 0.0155], ["N", 0.2768, 0.4577, 0.437]]}, "run_times": ["r²SCAN and HSE06 on the channel's crystal in our DFT code (8 atoms): 8 s on 16 vCPUs (Intel Xeon).", "melt, quench and vibrations of the glass with PET-MAD, 6 runs (146 atoms): 2,178 to 2,902 s each on 4 vCPUs (AMD EPYC).", "r²SCAN relaxation of the glass in our DFT code, 5 runs (146 atoms): 243 to 672 s each on 16 vCPUs (Intel Xeon).", "levels of the glass in our DFT code, once with HSE06 and twice with dielectric-dependent PBE0, 5 runs (146 atoms): 299 to 509 s each on 16 vCPUs (Intel Xeon).", "r²SCAN relaxation of the glass in our DFT code, with no result: 959 s on 16 vCPUs (Intel Xeon).", "melt and quench of the insulator on the channel with PET-MAD, 10 runs (323 atoms): 762 to 2,171 s each on 16 vCPUs (AMD EPYC, Intel Xeon).", "r²SCAN relaxation of the stack in our DFT code, 10 runs (419 atoms): 166 to 948 s each on 16 vCPUs (Intel Xeon)."]}